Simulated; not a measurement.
{"formula": "Tl3O4", "space_group": "Fd-3m", "property": "Bader charges", "method": {"name": "r²SCAN, with Bader's analysis of the density", "program": "our DFT code", "known_error": "In our tests on over 100 crystals, our DFT code's and VASP's mean charges of an element differed by 0.01 e in the median, and by about 0.3 e at most, in perchlorates, where our DFT code's match a calculation with all the electrons."}, "notes": ["Sites are numbered by element in the order of the structure's list, and are given only where an element's atoms differ by 0.05 e or more.", "A Bader charge is not an oxidation state: in a salt it's usually smaller, and in an alloy it also counts how the atoms share the space.", "Our own script averages the atoms' charges, and gives any maximum of the density on a bond between two like atoms of a non-metal or metalloid to those atoms.", "Electrons between the atoms, as in an electride, count as an atom's unless the density has a maximum there.", "The values leave out spin–orbit coupling."], "structure": {"origin_choice": 2, "cell": {"a": 9.663}, "sites": [["Tl", "8a", 0.125, 0.125, 0.125], ["Tl", "16d", 0.5, 0.5, 0.5], ["O", "32e", 0.2624, 0.2624, 0.2624]], "relaxed_in": "r²SCAN", "starting_structure": "a calculated one, made by putting other elements into a structure from the Materials Project or the Crystallography Open Database and relaxing it with the learned potential PET-OMat"}, "values": {"mean_charges_e": {"Tl": 1.42, "O": -1.07}, "charges_of_unlike_sites_e": {"Tl1": 1.21, "Tl2": 1.53}, "mean_basin_volumes_Å3": {"Tl": 18.9, "O": 14.0}}, "ground_state": {"method": "r²SCAN", "program": "our DFT code", "energy_above_hull_meV_per_atom": 34, "magnetic_order": "none"}, "run_times": {"this_property": ["Our DFT code, r²SCAN single point with Bader charges (14 atoms, 432 k-points): 17 s on 4 vCPUs (Intel Xeon)."]}}